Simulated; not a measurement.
{"formula": "PbInBrF2", "space_group": "P2_1/m", "property": "effective masses", "method": {"name": "r²SCAN+rVV10 without spin–orbit coupling or phonons, as the bare bands' conductivity masses, averaged over each edge's carriers at 300 K", "program": "The DFT code and BoltzTraP2 26.3.1", "known_error": "Without spin–orbit coupling, masses in compounds of Tl, Pb, Bi, Po or At can be far off, and in our tests on two lead chalcogenides were about four times the measured ones or more."}, "notes": ["A carrier's mass is the harmonic mean over directions.", "The distance to the next band is the least at one k-point, among the states within 0.1 eV of the edge.", "Spin–orbit coupling on its heavy atoms can change the masses markedly.", "Coordinates of k are in the reciprocal axes of the conventional cell.", "The remaining notes are on the crystal's structure and ground state.", "Without spin–orbit coupling, the gap in r²SCAN+rVV10 of a halide of Tl or Pb is typically about 10% too narrow.", "With spin–orbit coupling a gap in r²SCAN+rVV10 is usually too narrow, so it needn't be nearer the real one than the gap without."], "structure": {"cell": {"a": 7.187, "b": 4.093, "c": 8.608, "beta": 106.62}, "sites": [["Pb", "2e", 0.1922, 0.25, 0.4212], ["In", "2e", 0.2094, 0.25, 0.9358], ["Br", "2e", 0.582, 0.25, 0.3247], ["F", "2e", 0.0114, 0.25, 0.1283], ["F", "2e", 1.0078, 0.25, 0.6254]], "relaxed_in": "r²SCAN+rVV10", "starting_structure": "a calculated one from the Alexandria database"}, "values": {"electron_mass_mₑ": 0.95, "electron_masses_by_direction_mₑ": {"along b": 0.73, "along [101]": 0.98, "at 10° from [10−1]": 1.3}, "electron_density_of_states_mass_mₑ": 1.6, "effective_density_of_conduction_states_at_300_K_per_cm3": 5.1e+19, "conduction_bottom_at": "near k = (0.5, 0.45, 0)", "distance_to_the_next_conduction_band_eV": 0.0, "hole_mass_mₑ": 2.6, "hole_masses_by_direction_mₑ": {"along a": 1.4, "along b": 2.2, "normal to the ab plane": 47}, "hole_density_of_states_mass_mₑ": 6.5, "effective_density_of_valence_states_at_300_K_per_cm3": 4.2e+20, "valence_top_at": "near k = (0.01, 0.31, −0.5)", "distance_to_the_next_valence_band_eV": 0.22}, "ground_state": {"method": "r²SCAN+rVV10", "program": "dft", "energy_above_hull_meV_per_atom": 96, "magnetic_order": "none"}, "run_times": {"this_property": ["r²SCAN+rVV10 single point with band energies, 6 runs (10 atoms, 36 k-points): from 6 s (bands at 63 k-points) to 12 s (bands at 320 k-points) on 16 vCPUs (Intel Xeon), summing to 55 s.", "r²SCAN+rVV10 single point with band energies (10 atoms, 36 k-points, bands at 2 k-points): 8 s on 4 vCPUs (Intel Xeon).", "BoltzTraP2, band interpolation and Boltzmann transport (10 atoms, 4 bands, 680 irreducible k-points): 24 s on 4 vCPUs (Intel Xeon).", "Together these used 17 vCPU-minutes."]}}